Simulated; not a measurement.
{"material": "amorphous Ge₈₉Ti₁₁ oxide", "nominal_atomic_percent": {"Ge": 29.67, "O": 66.67, "Ti": 3.67}, "how_its_cells_were_made": "The learned potential PET-MAD-S 1.6 cooled 6 melts of about 100 atoms (starting temperature 3200 to 3900 K) at 70 to 85 K/ps, with its pressure corrected to DFT's, to 45% of their starting temperature, and then to 300 K in a few ps. VASP, in r²SCAN+rVV10 without spin, then relaxed each glass's atoms and volume at 0 K. Springs kept the hot anions from pairing. So fast a quench leaves more disorder than a real glass has, and the composition may really crystallise or unmix.", "cells": 6, "density": {"method": "The volume that VASP's r²SCAN+rVV10 gave after the learned potential's quench.", "known_error": "It was 4% from the measured density (root mean square) in 45 oxide glasses and dense films.", "g_per_cm3": 3.61}, "thermal_conductivity": {"method": "Calculated by the harmonic theory of Allen and Feldman, in r²SCAN+rVV10 without spin, by our plane-wave PAW DFT code. That relaxed each cell's atoms again at its volume, to 0.003 eV/Å, and found its force constants by perturbation theory, at 500 eV and Γ. They were interpolated to 4×4×4 wavevectors, with the long-ranged forces of the Born charges. A mode's diffusivity sums its couplings to the others by the heat flux, and we gave that sum's delta function a Gaussian's standard deviation of 1.1 meV, which is four spacings of the lower half of the modes. The modes have Bose–Einstein statistics, and the structure is frozen at every temperature. Anharmonicity, the long free paths of sound waves, any electrons' heat and a film's interfaces are left out.", "known_error": "It usually reads low, and it failed its check on films. For about 55 bulk oxide glasses at room temperature, it gave a median 0.8 of the measured value, and 0.65 to 1.1 for eight in ten. About a quarter of those were measured as diffusivities, which we multiplied by our own heat capacities. For 19 oxide and nitride films the median was 0.8 too, but that range was 0.5 to 1.6, and it predicted the changes between one laboratory's films no better than assuming none. In–Zn and In–Ga–Zn oxides read 0.45 to 0.75, and no oxide of Hf or Zr could be checked. Other temperatures are nearly unchecked, and the cold values can be much lower still, as Si₃N₄'s was at 100 K.", "numerical_tests": "In tests on three to fourteen oxide cells each, other k-points, a higher cutoff or HSE06 moved the value at 300 K by under 2%. Twice the atoms moved Al₂O₃'s by 2%, and SiO₂'s by −1 ± 8%. VASP's force constants, with our own sum, agreed within 3% in two cells.", "at_300_k_w_per_m_k": 0.584, "its_standard_error_over_the_cells": 0.02, "by_cell_at_300_k_w_per_m_k": {"1": 0.602, "2": 0.554, "3": 0.666, "4": 0.539, "5": 0.611, "6": 0.533}, "thermal_diffusivity_at_300_k_mm2_per_s": 0.314, "by_temperature_w_per_m_k": {"100 K": 0.364, "150 K": 0.459, "200 K": 0.516, "250 K": 0.555, "300 K": 0.584, "400 K": 0.622, "500 K": 0.645, "600 K": 0.66}}, "minimum_thermal_conductivity": {"method": "Cahill and Pohl's formula, for comparison, with the speeds of sound from Voigt's averages of VASP's r²SCAN+rVV10 elastic constants. For those a learned potential proposed how the ions follow a strain.", "known_error": "For about 75 oxides and nitrides, the value at 300 K was a median 1.0 times the measured one, and 0.7 to 1.6 for eight in ten. Such cells' Young's moduli average about a fifth under the measured ones, so the speeds are probably a tenth low.", "longitudinal_and_transverse_speeds_km_per_s": [3.86, 2.26], "at_300_k_w_per_m_k": 0.7, "at_high_temperature_w_per_m_k": 0.75}, "thermodynamics": {"method": "Our harmonic sums over the same r²SCAN+rVV10 modes of our DFT code, at constant volume.", "known_error": "They weren't checked against measurements. They leave out anharmonicity, expansion, the glass transition and the configurational entropy.", "heat_capacity_j_per_g_k": {"100 K": 0.227, "150 K": 0.326, "200 K": 0.403, "250 K": 0.466, "300 K": 0.515, "400 K": 0.585, "500 K": 0.628, "600 K": 0.656}, "vibrational_entropy_at_300_k_j_per_k_and_mole_of_atoms": 19.4, "zero_point_energy_mev_per_atom": 78.7}, "vibrations": {"method": "Our sums over the same harmonic r²SCAN+rVV10 modes and Allen–Feldman diffusivities of our DFT code, with the cells pooled. A participation ratio is 1 where all atoms share a mode's energy equally.", "known_error": "They weren't checked against measurements. In four cells of various glasses, VASP's wavenumbers agreed within about 5 cm⁻¹ (root mean square). So small a cell describes the lowest band poorly, and overstates a localised mode's participation ratio.", "columns": ["per cent of the modes", "their mean diffusivity in mm²/s", "per cent of the conductivity at 300 K", "their mean participation ratio at Γ", "per cent of the infrared intensity at Γ, by the Born charges of every cell"], "by_wavenumber_per_cm": {"0 to 100": [10.8, 0.607, 29.5, 0.44, 0.3], "100 to 200": [16.7, 0.426, 31.0, 0.45, 1.8], "200 to 300": [18.1, 0.322, 23.6, 0.44, 9.0], "300 to 400": [10.2, 0.185, 7.0, 0.36, 4.7], "400 to 500": [5.2, 0.074, 1.2, 0.17, 4.2], "500 to 600": [11.6, 0.097, 2.9, 0.23, 9.3], "600 to 700": [5.6, 0.082, 1.0, 0.13, 8.5], "700 to 800": [4.8, 0.08, 0.6, 0.09, 21.8], "800 to 900": [9.0, 0.163, 2.0, 0.17, 32.6], "900 to 1000": [7.1, 0.16, 1.2, 0.14, 6.6], "1000 to 1100": [0.8, 0.046, 0.0, 0.03, 1.1]}}, "dielectric_response": {"method": "Perturbation theory in r²SCAN+rVV10 by our DFT code, on a shifted 2×2×2 mesh, with the ions' part from the harmonic modes at Γ. One soft mode can dominate that part in a cell, so these are medians over every cell.", "known_error": "These weren't themselves checked against measurements. In 356 oxide cells both constants were a median 2% above those of a method in VASP, whose static constant erred by about 25% against measured oxides. That one was 1.6 to 1.8 times too high for five of nine films with much La or Zr, and only 0.4 to 0.6 of the four highest measured constants, those of Nb₂O₅, SrTa₂O₆, LaLuO₃ and a bismuth borate.", "electronic_dielectric_constant": 2.78, "static_dielectric_constant": 6.16, "mean_born_charges_e": {"Ge": 3.36, "O": -1.71, "Ti": 4.02}}, "run_times": ["r²SCAN+rVV10 relaxation, perturbation theory with a field and Allen–Feldman sums in our DFT code, 6 runs (99 to 102 atoms): 586 to 836 s each on 16 vCPUs (AMD EPYC)."]}